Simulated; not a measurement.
{"formula": "AgCu2PSe4", "space_group": "I-42m", "property": "shifts of the vibrations at Γ with pressure", "method": {"name": "harmonic modes at Γ, from force constants by perturbation theory in r²SCAN, in cells with 2% less and more volume, with the shape and atoms relaxed", "program": "The DFT code, with our own scripts for the modes and their slopes", "known_error": "In our tests on 14 insulators without moments, half of 62 measured slopes, all under 10 cm⁻¹ per GPa, were met within 0.4, and nine in ten within 1.1."}, "notes": ["A Grüneisen parameter is −d ln ν/d ln V, and a slope is that times the frequency over the bulk modulus, both at zero pressure and 0 K.", "Under 50 cm⁻¹ neither a Grüneisen parameter nor a slope counts as a value, since a small error in the forces can change them much.", "In our tests, two codes' Grüneisen parameters differed by up to 0.15 for lines above 170 cm⁻¹, and mostly by up to 0.4 for those from 90 to 150, and none under 90 was compared. For a line near 90 cm⁻¹ that pressure softens fast, they were −5.9 and −4.4.", "Polar modes are taken at their transverse frequencies.", "The remaining notes are on the crystal's structure and ground state.", "r²SCAN puts Cu's and Ag's filled d levels too high, so such a compound's gap is typically 0.6 to 1.1 eV too narrow, and can close."], "values": {"highest_mode_slope_cm-1_per_GPa": 6.8, "highest_mode_gruneisen_parameter": 1.22, "least_gruneisen_parameter_of_modes_from_50_cm-1": 0.2, "modes": [{"frequency_cm-1": 21, "symmetry": "E", "allowed_in": "Raman and infrared", "gruneisen_parameter": null, "slope_cm-1_per_GPa": null, "kinetic_energy_and_motion": "Ag 40%, Se 35%, Cu 25%"}, {"frequency_cm-1": 64, "symmetry": "B1", "allowed_in": "Raman", "gruneisen_parameter": 0.2, "slope_cm-1_per_GPa": 0.2, "kinetic_energy_and_motion": "Cu 79%, Se 21%"}, {"frequency_cm-1": 66, "symmetry": "B2", "allowed_in": "Raman and infrared", "gruneisen_parameter": 1.3, "slope_cm-1_per_GPa": 1.3, "kinetic_energy_and_motion": "Ag 72%"}, {"frequency_cm-1": 97, "symmetry": "E", "allowed_in": "Raman and infrared", "gruneisen_parameter": 0.7, "slope_cm-1_per_GPa": 1.0, "kinetic_energy_and_motion": "Cu 57%, Se 35%"}, {"frequency_cm-1": 130, "symmetry": "E", "allowed_in": "Raman and infrared", "gruneisen_parameter": 2.5, "slope_cm-1_per_GPa": 4.9, "kinetic_energy_and_motion": "Se 38%, Ag 36%, Cu 23%"}, {"frequency_cm-1": 142, "symmetry": "B2", "allowed_in": "Raman and infrared", "gruneisen_parameter": 2.3, "slope_cm-1_per_GPa": 4.9, "kinetic_energy_and_motion": "Cu 70%, Se 29%; stretches Cu–Se"}, {"frequency_cm-1": 164, "symmetry": "A1", "allowed_in": "Raman", "gruneisen_parameter": 1.2, "slope_cm-1_per_GPa": 3.0, "kinetic_energy_and_motion": "Se 100%"}, {"frequency_cm-1": 171, "symmetry": "A2", "allowed_in": "neither Raman nor infrared", "gruneisen_parameter": 1.85, "slope_cm-1_per_GPa": 4.8, "kinetic_energy_and_motion": "Se 100%; stretches Cu–Se"}, {"frequency_cm-1": 173, "symmetry": "E", "allowed_in": "Raman and infrared", "gruneisen_parameter": 2.53, "slope_cm-1_per_GPa": 6.7, "kinetic_energy_and_motion": "Se 57%, Cu 37%; stretches Cu–Se"}, {"frequency_cm-1": 173, "symmetry": "B2", "allowed_in": "Raman and infrared", "gruneisen_parameter": 1.15, "slope_cm-1_per_GPa": 3.0, "kinetic_energy_and_motion": "Se 88%"}, {"frequency_cm-1": 194, "symmetry": "E", "allowed_in": "Raman and infrared", "gruneisen_parameter": 2.55, "slope_cm-1_per_GPa": 7.5, "kinetic_energy_and_motion": "Se 64%, Cu 36%; stretches Cu–Se"}, {"frequency_cm-1": 201, "symmetry": "A1", "allowed_in": "Raman", "gruneisen_parameter": 1.45, "slope_cm-1_per_GPa": 4.4, "kinetic_energy_and_motion": "Se 100%"}, {"frequency_cm-1": 203, "symmetry": "B1", "allowed_in": "Raman", "gruneisen_parameter": 2.02, "slope_cm-1_per_GPa": 6.3, "kinetic_energy_and_motion": "Se 79%, Cu 21%; stretches Cu–Se"}, {"frequency_cm-1": 353, "symmetry": "E", "allowed_in": "Raman and infrared", "gruneisen_parameter": 1.23, "slope_cm-1_per_GPa": 6.7, "kinetic_energy_and_motion": "P 83%, Se 16%; stretches P–Se"}, {"frequency_cm-1": 364, "symmetry": "B2", "allowed_in": "Raman and infrared", "gruneisen_parameter": 1.22, "slope_cm-1_per_GPa": 6.8, "kinetic_energy_and_motion": "P 85%; stretches P–Se"}], "bulk_modulus_GPa": 65, "percent_change_of_axes_for_1_percent_of_volume": {"a": 0.26, "c": 0.47}}, "structure": {"cell": {"a": 5.788, "c": 10.389}, "sites": [["Ag", "2a", 0, 0, 0], ["Cu", "4d", 0, 0.5, 0.25], ["P", "2b", 0, 0, 0.5], ["Se", "8i", 0.2214, 0.2214, 0.3693]], "relaxed_in": "r²SCAN", "starting_structure": "a calculated one from the Alexandria database"}, "ground_state": {"method": "r²SCAN", "program": "dft", "energy_above_hull_meV_per_atom": 0, "magnetic_order": "none"}, "notes_on_the_results": {"notes": ["A separate calculation of its harmonic spectrum, by frozen waves, found no imaginary mode at its own wavevectors."]}, "run_times": {"this_property": ["r²SCAN relaxation in a fixed cell, 7 runs (8 atoms, 245 k-points): from 12 s (1 step) to 27 s (3 steps) on 4 vCPUs (AMD EPYC), summing to 2.2 min.", "r²SCAN DFPT Γ-point phonons with their ground state, 4 runs (8 atoms): from 26 s (245 k-points) to 1.9 min (800 k-points) on 16 vCPUs, summing to 5.0 min.", "Together these used 89 vCPU-minutes."]}}